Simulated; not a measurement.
{"formula": "Sr2Ni4InSb3", "space_group": "P-4m2", "property": "Mössbauer parameters", "of": {"nucleus": "121Sb"}, "method": {"name": "r²SCAN", "program": "dft", "known_error": "In our tests its isomer shifts missed 16 measured ones by 0.5 mm/s on average, and its quadrupole couplings missed 83 measured ones of various elements, three of them Sb's, by 10% in the median."}, "notes": ["The parameters are for atoms at rest. Velocities are for the γ ray of 37.13 keV. The coupling is eQVzz, for the ground level's tabulated quadrupole moment Q of −543 mb (Stone, IAEA, INDC(NDS)-0833, 2021). A site's number counts its element's sites in the structure's order.", "The isomer shift is against InSb, from the density at the nucleus by a straight line that is fitted to the measured shifts of 16 sites. In our tests that line put InSb itself at +0.47 mm/s, and not at zero. How well it ranks similar crystals hasn't been tested.", "Spin–orbit coupling is left out, which can move the gradients at and beside In and Sb. In our tests it moved some heavy elements' by next to nothing, and Bi's in Bi₂Se₃ by over half."], "structure": {"cell": {"a": 4.447, "c": 10.356}, "sites": [["Sr", "2g", 0, 0.5, 0.2408], ["Ni", "1a", 0, 0, 0], ["Ni", "1b", 0.5, 0.5, 0], ["Ni", "2g", 0, 0.5, 0.6292], ["In", "1c", 0.5, 0.5, 0.5], ["Sb", "1d", 0, 0, 0.5], ["Sb", "2g", 0, 0.5, 0.8759]], "relaxed_in": "r²SCAN", "starting_structure": "a calculated one from the Alexandria database"}, "values": {"sites": {"Sb1": {"isomer_shift_mm_per_s": 1.45, "quadrupole_coupling_mm_per_s": 6.21, "Vzz_1e21_V_per_m2": -14.2, "asymmetry": 0, "Vzz_axis": "along c"}, "Sb2": {"isomer_shift_mm_per_s": 1.85, "quadrupole_coupling_mm_per_s": -1.12, "Vzz_1e21_V_per_m2": 2.56, "asymmetry": 0.44, "Vzz_axis": "along c (towards a neighbouring Ni)"}}, "mean_isomer_shift_mm_per_s": 1.71}, "ground_state": {"method": "r²SCAN", "program": "dft", "energy_above_hull_meV_per_atom": 37, "magnetic_order": "none"}, "notes_on_the_results": {"notes": ["By Löwdin's projections, Sb1's valence shell holds 1.48 s and 3.53 p electrons, of which the p orbital along the axis of Vzz holds 1.30 electrons, and the two across it 1.11 each on average; Sb2's valence shell holds 1.51 s and 3.74 p electrons, of which the p orbital along the axis of Vzz holds 1.22 electrons, and the two across it 1.26 each on average. These counts move charge from anions to cations, so they compare only between sites with like neighbours, and to about 0.03 electron. In our tests an imbalance of under 0.2 electron followed the gradient poorly. In a few test crystals an s electron was worth about −19 mm/s of shift, and a p electron +1."]}, "run_times": {"this_property": ["r²SCAN single point with electric field gradients, 2 runs (10 atoms): 22 s (968 k-points) and 36 s (1,960 k-points) on 16 vCPUs (AMD EPYC).", "r²SCAN single point (10 atoms, 432 k-points): 57 s on 4 vCPUs (AMD EPYC).", "Together these used 19 vCPU-minutes."]}}